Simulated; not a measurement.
{"formula": "BaCuFeF7", "space_group": "C2", "property": "relaxed structure and formation energy", "method": {"name": "r²SCAN+U (U = 2.5 eV on Fe)", "program": "dft", "known_error": "On oxides and halides with a U in our tests, it missed measured formation enthalpies by 0.03 eV per atom and volumes by 1% on average. Its competing phases and elements may have used any of our builds. Put on one zero, their energies agreed within 0.13 meV per atom in nine of ten, but about one magnetic run in fifty ended in another state."}, "notes": ["A learned potential took the relaxation's first steps, and DFT finished it. No distortion of lower symmetry was looked for, except any that an order of spins or orbitals brings, so the crystal may be unstable against one.", "The hull is built from a list of measured and predicted phases of these elements, in the same method. Most of those were relaxed by a learned potential and then loosely by DFT, which in a few left the potential's cell as it was.", "The energies of the metals with a U, and of O₂, F₂ and Cl₂, each have a shift that is fitted to measured formation enthalpies.", "In our tests on fluorides of Cr and Co, the method favoured the metal's higher valence by about 0.2 eV per metal atom, which bears on the energy above the hull.", "A label such as Ba1 counts that element's sites, in the structure's order.", "The formation energy is relative to bcc Ba, fcc Cu, Fe's fitted energy and F₂'s fitted energy.", "The relaxed crystal is itself among the listed phases, one from the Materials Project.", "Its gap is called direct or indirect in the zone of the magnetic cell, which is twice as large as the crystal's primitive cell and folds its bands.", "r²SCAN+U can choose the wrong magnetic order, or give one to a crystal that really has none."], "caution": "Some of these results are doubtful; see the notes after them.", "values": {"formation_energy_eV_per_atom": -2.908, "energy_above_hull_meV_per_atom": 0, "band_gap_eV": 1.37, "gap_is_direct": true, "least_direct_gap_eV": 1.37, "density_g_per_cm3": 4.93, "volume_Å3_per_atom": 13.12, "magnetic_order": "antiferromagnetic", "kind_of_order_is_decided_in_this_method": true, "net_moment_μB_per_formula_unit": 0.0, "dimensions_of_bonding": 3, "is_polar": true, "nearest_neighbours_Å": {"Cu–F": 1.84, "Fe–F": 1.88, "Ba–F": 2.68}, "neighbours": {"Ba1 and Ba2": "12 F at 2.68 to 3.12 Å [BaF₁₂ anticuboctahedron]", "Cu": "6 F at 1.84 to 2.25 Å [CuF₆ octahedron, uneven bonds, angles 75 to 104°]", "Fe": "6 F at 1.88 to 2.00 Å [FeF₆ octahedron, angles 83 to 96°]", "F1": "2 Fe at 2.00 Å (130° apart) and 2 Ba at 3.06 Å", "F2": "2 Cu at 1.91 Å (131° apart) and 2 Ba at 3.12 Å", "F3 and F5": "1 Fe at 1.92 to 1.93 Å, 1 Cu at 2.04 Å (Fe–F–Cu 123 to 126°) and 1 Ba at 2.90 to 2.96 Å", "F4": "1 Fe at 1.88 Å and 2 Ba at 2.68 and 2.70 Å", "F6": "1 Cu at 1.84 Å and 2 Ba at 2.70 and 2.75 Å", "F7 and F8": "1 Fe at 1.94 to 2.00 Å, 1 Cu at 2.10 to 2.25 Å (Fe–F–Cu 98 to 102°) and 2 Ba at 2.90 to 2.91 Å"}, "shortest_distances_of_other_pairs_Å": {"Cu–Fe": 3.18, "Cu–Cu": 3.48, "Fe–Fe": 3.62, "Ba–Cu": 3.77, "Ba–Fe": 3.78}, "lowest_mixture_of_other_formulas": [{"formula": "BaFeF5", "space_group": "P2_1/c", "share_of_atoms": 0.7, "formation_energy_eV_per_atom": -3.359, "structure_is_from": "the Materials Project"}, {"formula": "CuF2", "space_group": "P2_1/c", "share_of_atoms": 0.3, "formation_energy_eV_per_atom": -1.847, "structure_is_from": "the Materials Project"}], "energy_above_that_mixture_meV_per_atom": -2}, "measured": ["Measured on BaFeCuF7 (Cc): volume 13.19 Å³/atom (diffraction)."], "structure": {"cell": {"a": 10.683, "b": 9.957, "c": 5.63, "beta": 118.78}, "sites": [["Ba", "2a", 0, 0, 0], ["Ba", "2b", 0, 0.3693, 0.5], ["Cu", "4c", 0.1844, 0.7856, 0.6278], ["Fe", "4c", 0.1919, 0.5752, 0.14], ["F", "2a", 0, 0.4901, 0], ["F", "2b", 0, 0.8645, 0.5], ["F", "4c", 0.1211, 0.6229, 0.7651], ["F", "4c", 0.1245, 0.1414, 0.7611], ["F", "4c", 0.131, 0.7375, 0.2373], ["F", "4c", 0.133, 0.2269, 0.2657], ["F", "4c", 0.2454, 0.48, 0.4767], ["F", "4c", 0.2504, 0.9062, 0.9729]], "relaxed_in": "r²SCAN+U (U = 2.5 eV on Fe)", "before_relaxation": {"source": "a calculated one from the Alexandria database", "space_group": "C2", "cell": {"a": 10.865, "b": 10.186, "c": 5.691, "beta": 119.03}, "sites": [["Ba", "2a", 0, 0, 0], ["Ba", "2b", 0, 0.3635, 0.5], ["Cu", "4c", 0.1837, 0.7784, 0.6264], ["Fe", "4c", 0.1917, 0.568, 0.1457], ["F", "2a", 0, 0.4834, 0], ["F", "2b", 0, 0.8584, 0.5], ["F", "4c", 0.122, 0.6123, 0.7723], ["F", "4c", 0.126, 0.1349, 0.7591], ["F", "4c", 0.131, 0.7301, 0.2435], ["F", "4c", 0.1316, 0.2249, 0.2645], ["F", "4c", 0.2438, 0.4801, 0.4854], ["F", "4c", 0.2486, 0.8981, 0.9599]]}}, "notes_on_the_results": {"notes": ["Through its 12 F, Ba1 shares faces with 2 Cu, edges with 4 Ba, 2 Cu and 2 Fe, and corners with 2 Ba, 2 Cu and 4 Fe. Through its 12 F, Ba2 shares faces with 2 Fe, edges with 4 Ba, 2 Cu and 2 Fe, and corners with 2 Ba, 4 Cu and 2 Fe. Through its 6 F, Cu shares a face with 1 Ba, edges with 2 Ba and 1 Fe, and corners with 3 Ba, 1 Cu (Cu–F–Cu 131°) and 2 Fe. Through its 6 F, Fe shares a face with 1 Ba, edges with 2 Ba and 1 Cu, and corners with 3 Ba, 2 Cu and 1 Fe (Fe–F–Fe 130°).", "Another structure of this formula, one from the Materials Project in space group Cc, lies 12 meV per atom above the crystal.", "Occupations of the d shells' natural orbitals, out of 1 for each spin, with U = 2.5 eV on Fe: Fe, majority 0.99 × 5 and minority 0.21, 0.20, 0.09, 0.08 × 2.", "The crystal has moments on Cu, which has no U, and in our tests on such compounds the gap in r²SCAN+U was typically a third of HSE06's."]}, "run_times": {"relaxation_and_ground_state": ["The learned potential PET-OMat, first guess at the structure, which DFT may not use (20 atoms): 11 s on 4 vCPUs (AMD EPYC).", "r²SCAN+U single point, 8 runs (20 atoms): from 17 s (36 k-points, light settings) to 35 s (36 k-points, spin-polarised) on 4 vCPUs (AMD EPYC), summing to 3.8 min.", "r²SCAN+U single point, 18 runs (spin-polarised): from 12 s (20 atoms, 36 k-points, light settings) to 1.9 min (40 atoms, 84 k-points) on 16 vCPUs (AMD EPYC), summing to 7.2 min.", "r²SCAN+U relaxation, 2 runs (spin-polarised): 27 s (20 atoms, 36 k-points, 6 steps) and 35 s (40 atoms, 20 k-points, 5 steps) on 16 vCPUs (AMD EPYC).", "r²SCAN+U single point with band energies, 2 runs (40 atoms, 84 k-points, spin-polarised): 1.9 min (bands at 21 k-points) and 3.2 min (bands at 74 k-points) on 16 vCPUs (AMD EPYC).", "Together these used 3.8 vCPU-hours."]}}